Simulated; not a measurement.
{"formula": "SnBi2Te", "space_group": "P4/nmm", "property": "plasma frequency and Fermi velocity", "method": {"name": "r²SCAN+rVV10", "program": "The DFT code and BoltzTraP2 26.3.1", "known_error": "In our tests on 28 metals, its plasma frequencies missed the measured ones by 13% in the median and were mostly too high, most of all in the magnets Fe and FeSn, at 1.7 and 2.6 times the measured."}, "caution": "Some of these results are doubtful; see the notes after them.", "values": {"plasma_frequency_eV": null, "rms_fermi_velocity_1e5_m_per_s": null, "resistivity_times_mean_free_path_1e-16_ohm_m2": null}, "structure": {"origin_choice": 2, "cell": {"a": 4.52, "c": 12.996}, "sites": [["Sn", "2c", 0.25, 0.25, 0.1108], ["Bi", "2c", 0.25, 0.25, 0.3669], ["Bi", "2c", 0.25, 0.25, 0.6044], ["Te", "2c", 0.25, 0.25, 0.8797]], "relaxed_in": "r²SCAN+rVV10", "starting_structure": "a calculated one from the Alexandria database"}, "ground_state": {"method": "r²SCAN+rVV10", "program": "dft", "energy_above_hull_meV_per_atom": 44, "magnetic_order": "none"}, "notes_on_the_results": {"notes": ["The sums over the Fermi surface are at 300 K, without spin–orbit coupling. The plasma frequency is Drude's, unscreened. All electrons are taken to have one mean free path λ, which isn't calculated. Correlations that make electrons heavier are left out. The figures below failed a check, so they are only a guide, and aren't given as values.", "The plasma frequency is 3.84 eV in the ab plane and 0.74 along c, with a root mean square of 3.17. The root-mean-square velocity is 8.71 × 10⁵ m/s. On their own k-mesh, these sums have 0.17 states per eV and atom at the Fermi level.", "The resistivity times λ is 34.0 × 10⁻¹⁶ Ω m² in the ab plane and 544 along c, with a harmonic mean of 49.5.", "These figures aren't settled: between the two densest k-meshes that were used, the lowest, the middle and the highest plasma frequency differ by 0.36, 0.23 and 0.30 eV, and their root mean square by 7%.", "These figures fail our check of the slopes at some points, where the interpolated ones are about 10% too shallow.", "The remaining notes are on the crystal's structure and ground state.", "The crystal's relaxation began in space group P2_1/m with 8 atoms in the primitive cell, and ended within 0.03 Å of the higher symmetry of space group P4/nmm.", "The ground state's bands, in r²SCAN+rVV10, touch or overlap only slightly, and that functional can close a real gap.", "Spin–orbit coupling takes the ground state's density of states at the Fermi level from 0.14 to 0.20 per eV per atom."]}, "run_times": {"this_property": ["r²SCAN+rVV10 single point with band energies, 17 runs (8 atoms, 168 k-points): from 10 s (bands at 222 k-points) to 73 s (bands at 1,989 k-points) on 16 vCPUs (AMD EPYC), summing to 11 min.", "BoltzTraP2, band interpolation and Boltzmann transport, 4 runs (8 atoms): from 6 s (6 bands, 80 irreducible k-points) to 18 s (8 bands, 1,551 irreducible k-points) on 4 vCPUs (AMD EPYC), summing to 37 s.", "BoltzTraP2, band interpolation and Boltzmann transport, 2 runs (8 atoms, 8 bands): 50 s (4,220 irreducible k-points) and 6.7 min (11,931 irreducible k-points) on 32 vCPUs (AMD EPYC).", "Together these used 7.1 vCPU-hours."]}}